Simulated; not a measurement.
{"formula": "PdPtAuZn", "space_group": "F-43m", "property": "Mössbauer parameters", "of": {"nucleus": "197Au"}, "method": {"name": "r²SCAN", "program": "dft", "known_error": "In our tests on ten salts, and no alloy, its splittings missed the measured ones by 0.4 mm/s on average, and by as much where they were small."}, "notes": ["The parameters are for atoms at rest. They are calculated with harder PAW data than usual. Velocities are for the γ ray of 77.3 keV.", "The values leave out spin–orbit coupling."], "structure": {"cell": {"a": 6.264}, "sites": [["Pd", "4a", 0, 0, 0], ["Pt", "4b", 0.5, 0.5, 0.5], ["Au", "4c", 0.25, 0.25, 0.25], ["Zn", "4d", 0.75, 0.75, 0.75]], "relaxed_in": "r²SCAN", "starting_structure": "a calculated one from the Alexandria database"}, "values": {"sites": {"Au": {"isomer_shift_mm_per_s": null, "quadrupole_splitting_mm_per_s": 0}}}, "ground_state": {"method": "r²SCAN", "program": "dft", "energy_above_hull_meV_per_atom": 88, "magnetic_order": "none"}, "notes_on_the_results": {"notes": ["At Au the isomer shift comes out as +1.00 mm/s.", "By Löwdin's projections, Au's d orbitals hold 9.73 electrons. These counts move charge from anions to cations, so they compare only between sites with like neighbours, and to about 0.03 electron.", "The isomer shift is against a source in Pt, from the density at the nucleus by a straight line that is fitted to the measured shifts of 12 sites. It misses those by nearly a fifth of their range, so the shift isn't given as a value."]}, "run_times": {"this_property": ["r²SCAN single point with electric field gradients, 2 runs (4 atoms, 800 eV cutoff): 27 s (19×19×19 k-mesh) and 66 s (25×25×25 k-mesh) on 4 vCPUs.", "r²SCAN single point (4 atoms, 15×15×15 k-mesh): 12 s on 4 vCPUs (AMD EPYC).", "Together these used 7.0 vCPU-minutes."]}}